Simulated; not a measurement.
{"formula": "LiZnAs", "space_group": "F-43m", "property": "dielectric response", "method": {"name": "r²SCAN perturbation theory, at 0 K", "program": "dft", "known_error": "In our tests against measurements, in r²SCAN, electronic permittivities of main-group and closed-shell compounds were typically 4% too high (65 crystals), and static ones under 20 were 4% off (85, mostly measured at room temperature)."}, "notes": ["In our tests on crystals that have gaps under 1.5 eV and no Pb or Bi, the electronic permittivity was up to 40% off.", "The indices and the reflectance, at normal incidence, hold well below the gap and above the vibrations, and the polarisability is by Clausius and Mossotti's relation.", "The listed frequencies are harmonic, at Γ and transverse, with each degenerate set given once. Stability away from Γ wasn't calculated.", "The static permittivity is for a cell that keeps its shape, so it leaves out any part from a piezoelectric strain.", "The remaining notes are on the crystal's structure and ground state.", "The gap in r²SCAN is typically 20 to 30% too narrow, by our tests."], "caution": "Some of these results are doubtful; see the notes after them.", "structure": {"cell": {"a": 5.905}, "sites": [["Li", "4a", 0, 0, 0], ["Zn", "4b", 0.5, 0.5, 0.5], ["As", "4c", 0.25, 0.25, 0.25]], "relaxed_in": "r²SCAN", "starting_structure": "a calculated one from the Materials Project"}, "values": {"static_permittivity": 15.9, "electronic_permittivity": 10.2, "ionic_permittivity": 5.7, "refractive_index": 3.2, "principal_refractive_indices": [3.198, 3.198, 3.198], "birefringence": 0.0, "reflectance_below_the_gap": 0.274, "electronic_polarisability_Å3_per_formula_unit": 9.27, "static_permittivity_tensor": [[15.9, 0, 0], [0, 15.9, 0], [0, 0, 15.9]], "electronic_permittivity_tensor": [[10.2, 0, 0], [0, 10.2, 0], [0, 0, 10.2]], "born_charges_e": [{"site": "Li", "mean": 1.01}, {"site": "Zn", "mean": 1.95}, {"site": "As", "mean": -2.95}], "infrared_active_frequencies_cm-1": [180, 333], "permittivity_that_each_adds": [4.15, 1.55], "other_optical_frequencies_cm-1": [], "highest_polar_longitudinal_frequency_cm-1": 361}, "measured": ["Measured: static permittivity 10 (zincblende)."], "ground_state": {"method": "r²SCAN", "program": "dft", "energy_above_hull_meV_per_atom": 0, "magnetic_order": "none"}, "notes_on_the_results": {"notes": ["The k-mesh may be coarse for the vibrations. It wasn't refined further, since a small error in their forces would change the static permittivity by under 4%.", "The least direct gap is only 1.22 eV in r²SCAN, whose gaps are usually too narrow, so the electronic permittivity and the figures that grow with it may be too large. In our tests r²SCAN's ε∞ was 7% above measurement in GaAs, but 29% in Cu₂O, whose band edge has d states.", "Of the 5.70 that the ions add to the mean permittivity, 4.15 comes from the vibration at 180 cm⁻¹ (kinetic energy 55% Zn and 45% As) and 1.55 from that at 333 cm⁻¹ (95% Li). The polar vibrations' mean frequency, weighted by what each adds and taken over inverse squares, is 201 cm⁻¹.", "The lowest optical vibration's kinetic energy is 55% Zn and 45% As, and the highest one's 95% Li.", "The remaining notes are on the crystal's structure and ground state.", "Learned potentials relaxed some other structures of this formula and put them higher, and DFT didn't calculate them, so one may still be lower."]}, "run_times": {"this_property": ["r²SCAN DFPT Γ-point phonons, permittivity and Born charges with their ground state (3 atoms, 432 k-points, 12×12×12 k-mesh for the density and further k-points of its own for the field's response): 18 s on 4 vCPUs (AMD EPYC)."]}}